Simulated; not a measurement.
{"formula": "Zn2In3", "space_group": "P6_3/mmc", "property": "relaxed structure and formation energy", "method": {"name": "r²SCAN", "program": "dft", "known_error": "On alloys and other crystals with few anions or none in our tests, it missed measured formation enthalpies by 0.05 eV per atom and volumes by 1.5% on average. Its competing phases and elements may have used any of our builds. Put on one zero, their energies agreed within 0.13 meV per atom in nine of ten, but about one magnetic run in fifty ended in another state."}, "notes": ["A learned potential took the relaxation's first steps, and DFT finished it. No distortion of lower symmetry was looked for, except any that an order of spins or orbitals brings, so the crystal may be unstable against one.", "The hull is built from a list of measured and predicted phases of these elements, in the same method. Most of those were relaxed by a learned potential and then loosely by DFT, which in a few left the potential's cell as it was.", "The states at the Fermi level are averaged over about 0.1 eV.", "A label such as In1 counts that element's sites, in the structure's order.", "The formation energy is relative to hcp Zn and tetragonal In.", "Our list of phases has no other structure of this formula, so none was compared."], "values": {"formation_energy_eV_per_atom": 0.005, "energy_above_hull_meV_per_atom": 15, "cohesive_energy_eV_per_atom": 2.02, "band_gap_eV": 0.0, "states_at_fermi_level_per_eV_per_atom": 0.32, "unenhanced_sommerfeld_coefficient_mJ_per_K2_per_mol_of_atoms": 0.76, "density_g_per_cm3": 7.03, "volume_Å3_per_atom": 22.46, "magnetic_order": "none", "dimensions_of_bonding": 3, "is_polar": false, "nearest_neighbours_Å": {"Zn–Zn": 2.55, "Zn–In": 2.79}, "neighbours": {"Zn": "1 Zn at 2.55 Å and 7 In (3 at 2.79, 1 at 2.83 and 3 at 2.89 Å)", "In1": "6 Zn at 2.89 Å and 6 In at 3.48 Å", "In2": "4 Zn (3 at 2.79 and 1 at 2.83 Å) and 6 In (3 at 3.15 and 3 at 3.48 Å)"}, "lowest_mixture_of_other_formulas": [{"formula": "ZnIn2", "space_group": "Fm-3m", "share_of_atoms": 0.9, "formation_energy_eV_per_atom": -0.011, "structure_is_from": "Alexandria"}, {"formula": "Zn", "share_of_atoms": 0.1}], "energy_above_that_mixture_meV_per_atom": 15}, "structure": {"cell": {"a": 4.495, "c": 12.833}, "sites": [["Zn", "4f", "1/3", "2/3", 0.1505], ["In", "2b", 0, 0, 0.25], ["In", "4f", "1/3", "2/3", 0.5697]], "relaxed_in": "r²SCAN", "before_relaxation": {"source": "a guess, made by putting other elements into another crystal's structure, and relaxing or resizing it with learned potentials", "space_group": "P6_3/mmc", "cell": {"a": 4.467, "c": 12.966}, "sites": [["Zn", "4f", "1/3", "2/3", 0.1515], ["In", "2b", 0, 0, 0.25], ["In", "4f", "1/3", "2/3", 0.5698]]}}, "notes_on_the_results": {"notes": ["The relaxed crystal is itself among the listed phases, one built by analogy with a form of Au₂In₃.", "No lower state came from starting with parallel spins."]}, "run_times": {"relaxation_and_ground_state": ["The learned potential PET-MAD, first guess at the structure, which DFT may not use (10 atoms): 11 s on 4 vCPUs (AMD EPYC).", "r²SCAN single point, 5 runs (10 atoms): from 7 s (192 k-points, light settings) to 15 s (484 k-points) on 4 vCPUs (AMD EPYC), summing to 53 s.", "r²SCAN relaxation, 2 runs (10 atoms): 8 s (243 k-points, 5 steps) and 10 s (484 k-points, 4 steps) on 16 vCPUs (AMD EPYC).", "r²SCAN single point with band energies (10 atoms, 243 k-points, bands at 101 k-points): 8 s on 16 vCPUs (AMD EPYC).", "Together these used 11 vCPU-minutes."]}}